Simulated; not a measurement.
{"formula": "Sc2Pt3Si2", "space_group": "Pbam", "property": "relaxed structure and formation energy", "method": {"name": "r²SCAN", "program": "our DFT code", "known_error": "On alloys and other crystals with few anions or none in our tests, it missed measured formation enthalpies by 0.05 eV per atom and volumes by 1.5% on average. Its competing phases and elements may have used one too. Put on one zero, their energies agreed within 0.13 meV per atom in nine of ten, but about one magnetic run in fifty ended in another state."}, "notes": ["A learned potential took the relaxation's first steps, and DFT finished it. No distortion of lower symmetry was looked for, except any that an order of spins or orbitals brings, so the crystal may be unstable against one.", "The values with spin–orbit coupling rest on a further run, with no atom moved. All the others leave it out. In our tests on six compounds, our DFT code and VASP differed by 0.01 eV per atom on average in the coupling's effect on the formation energy.", "The hull is built from a list of measured and predicted phases of these elements, in the same method. Most of those were relaxed by a learned potential and then loosely by DFT, which in a few left the potential's cell as it was.", "In our tests the cohesive energies of 22 transition metals missed by 0.4 eV per atom on average, and a compound carries its elements' errors in proportion.", "The states at the Fermi level are averaged over about 0.1 eV.", "A label such as Pt1 counts that element's sites, in the structure's order.", "The formation energy is relative to hcp Sc (ferromagnetic in r²SCAN, unlike the real metal; the moments lower it by about 40 meV per atom), fcc Pt and diamond Si.", "Our list of phases has no other structure of this formula, so none was compared."], "values": {"formation_energy_eV_per_atom": -1.274, "energy_above_hull_meV_per_atom": 0, "cohesive_energy_eV_per_atom": 6.19, "band_gap_eV": 0.0, "states_at_fermi_level_per_eV_per_atom": 0.17, "unenhanced_sommerfeld_coefficient_mJ_per_K2_per_mol_of_atoms": 0.39, "density_g_per_cm3": 10.82, "volume_Å3_per_atom": 16.03, "magnetic_order": "none", "formation_energy_with_spin_orbit_eV_per_atom": -1.259, "band_gap_with_spin_orbit_eV": 0.0, "states_at_fermi_level_with_spin_orbit_per_eV_per_atom": 0.17, "dimensions_of_bonding": 3, "is_polar": false, "nearest_neighbours_Å": {"Pt–Si": 2.4, "Sc–Si": 2.82}, "neighbours": {"Sc": "4 Si (2 at 2.82 and 2 at 2.87 Å), 8 Pt at 2.87 to 3.19 Å and 3 Sc (1 at 3.25 and 2 at 3.48 Å)", "Pt1": "4 Si at 2.45 Å, 4 Sc (2 at 2.90 and 2 at 2.95 Å) and 4 Pt at 2.93 Å", "Pt2": "3 Si (1 at 2.40, 1 at 2.50 and 1 at 2.55 Å), 6 Sc (2 at 2.87, 2 at 3.06 and 2 at 3.19 Å) and 3 Pt (1 at 2.88 and 2 at 2.93 Å) [distorted cuboctahedron]", "Si": "5 Pt at 2.40 to 2.55 Å, 1 Si at 2.76 Å and 4 Sc (2 at 2.82 and 2 at 2.87 Å)"}, "lowest_mixture_of_other_formulas": [{"formula": "ScPt2Si", "space_group": "Cmcm", "share_of_atoms": 0.571, "formation_energy_eV_per_atom": -1.214, "structure_is_from": "the Materials Project"}, {"formula": "ScPtSi", "space_group": "Pnma", "share_of_atoms": 0.429, "formation_energy_eV_per_atom": -1.272, "structure_is_from": "the Materials Project"}], "energy_above_that_mixture_meV_per_atom": -35}, "measured": ["Measured at 298 K: a = 6.349 Å, b = 8.680 Å and c = 4.032 Å (Gribanov et al., Journal of Solid State Chemistry, 2010; COD 1563572). The relaxed volume is 1.0% larger. In the measured cell, the relaxed fractional coordinates put every atom within 0.02 Å of its measured place.", "Measured: volume 15.87 Å³/atom (298 K, diffraction)."], "structure": {"cell": {"a": 6.378, "b": 8.686, "c": 4.051}, "sites": [["Sc", "4g", 0.1087, 0.3305, 0], ["Pt", "2a", 0, 0, 0], ["Pt", "4h", 0.1911, 0.588, 0.5], ["Si", "4h", 0.0744, 0.8508, 0.5]], "relaxed_in": "r²SCAN", "before_relaxation": {"source": "a measured one from the Crystallography Open Database", "space_group": "Pbam", "cell": {"a": 6.349, "b": 8.68, "c": 4.032}, "sites": [["Sc", "4g", 0.109, 0.3302, 0], ["Pt", "2a", 0, 0, 0], ["Pt", "4h", 0.1914, 0.5867, 0.5], ["Si", "4h", 0.0753, 0.8499, 0.5]]}}, "notes_on_the_results": {"notes": ["The relaxed crystal is itself among the listed phases, one from the Materials Project, and the Materials Project or the COD lists a sample in its space group.", "No lower state came from starting with parallel spins.", "Its electrons could fill whole bands, but these overlap the next by at least 0.86 eV."]}, "run_times": {"relaxation_and_ground_state": ["Our DFT code, r²SCAN single point, 5 runs (14 atoms): from 9 s (144 k-points, light settings) to 22 s (420 k-points) on 4 vCPUs, summing to 76 s.", "Our DFT code, r²SCAN relaxation (14 atoms, 168 k-points, 6 steps): 92 s on 4 vCPUs (AMD EPYC 7R43).", "Our DFT code, r²SCAN single point with band energies (14 atoms, 180 k-points, bands at 195 k-points): 34 s on 4 vCPUs (Intel Xeon 6975P-C).", "Our DFT code, r²SCAN single point with density of states (14 atoms, 108 k-points, 864-point k-mesh for the density of states): 22 s on 4 vCPUs (Intel Xeon 6975P-C).", "Our DFT code, r²SCAN+SOC single point with density of states (14 atoms, 108 k-points, 864-point k-mesh for the density of states): 4 s on one H100 GPU.", "Together these used 15 vCPU-minutes and 4 s of an H100."]}}